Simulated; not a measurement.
{"formula": "In3CrF6", "space_group": "R-3", "property": "dielectric response", "method": {"name": "r²SCAN+U (U = 1 eV on Cr) finite displacements for the vibrations and the Born charges, by forces and Berry phases, and HSE06 perturbation theory for the electronic permittivity, at 0 K, in its magnetic order", "program": "dft", "known_error": "In our tests of this method on magnetic insulators in which HSE06 gave a value, most of them with a U, the electronic permittivity was typically 5% from the measured one (12 crystals, whose mean errors reached 10%), and the static one typically 7% (15, many measured at room temperature, whose mean errors reached 21%)."}, "notes": ["Perturbation theory here doesn't take r²SCAN with spin, so the electronic permittivity is HSE06's, on the same structure.", "The indices and the reflectance, at normal incidence, hold well below the gap and above the vibrations, and the polarisability is by Clausius and Mossotti's relation. A single permittivity is a mean over directions, and the single index and the reflectance follow from the mean electronic permittivity. The principal indices are listed lowest first, and the birefringence is their spread.", "Tensors have x along a and y in the plane of a and b, and a Born tensor is that of the atom at its site's listed position, with a row for each direction of the field. An element's sites are numbered in the structure's order.", "The listed frequencies are harmonic, at Γ and transverse, with each degenerate set given once. Stability away from Γ wasn't calculated.", "The remaining notes are on the crystal's structure and ground state.", "In our tests on five chlorides and bromides, the gap in r²SCAN with a U was up to 1.5 eV too narrow. We have tested no fluoride, whose gap may be several eV too narrow.", "r²SCAN+U can choose the wrong magnetic order, or give one to a crystal that really has none."], "caution": "The crystal's structure or ground state is in some doubt; see the notes after the results.", "structure": {"cell": {"a": 8.914, "c": 14.353}, "sites": [["In", "18f", 0.0294, 0.2395, 0.2502], ["Cr", "3a", 0, 0, 0], ["Cr", "3b", 0, 0, 0.5], ["F", "18f", 0.0898, 0.2071, 0.5738], ["F", "18f", 0.0991, 0.8951, 0.9223]], "relaxed_in": "r²SCAN+U (U = 1 eV on Cr)", "starting_structure": "a calculated one from the Alexandria database"}, "values": {"static_permittivity": 29.9, "electronic_permittivity": 5.11, "ionic_permittivity": 24.8, "refractive_index": 2.26, "principal_refractive_indices": [2.073, 2.349, 2.349], "birefringence": 0.276, "reflectance_below_the_gap": 0.149, "electronic_polarisability_Å3_per_formula_unit": 22.7, "static_permittivity_tensor": [[22.6, 0, 0], [0, 22.6, 0], [0, 0, 44.6]], "electronic_permittivity_tensor": [[5.52, 0, 0], [0, 5.52, 0], [0, 0, 4.3]], "born_charges_e": [{"site": "In", "mean": 2.1, "tensor": [[2.07, 0.14, 0.09], [0.04, 2.37, -0.21], [0.32, -0.35, 1.88]]}, {"site": "Cr1", "mean": 3.84, "tensor": [[3.85, -0.12, 0], [0.12, 3.85, 0], [0, 0, 3.8]]}, {"site": "Cr2", "mean": 3.2, "tensor": [[3.24, -0.73, 0], [0.73, 3.24, 0], [0, 0, 3.11]]}, {"site": "F1", "mean": -1.6, "tensor": [[-2.05, 0.55, 0.14], [0.3, -1.29, -0.1], [0.24, -0.24, -1.45]]}, {"site": "F2", "mean": -1.68, "tensor": [[-2.55, 0.28, 0.4], [0.35, -0.91, -0.44], [0.05, -0.35, -1.58]]}], "infrared_active_frequencies_cm-1": [30, 46, 57, 60, 82, 93, 103, 128, 183, 194, 205, 228, 257, 278, 285, 303, 457, 459, 487, 496], "permittivity_that_each_adds": [0.89, 10.5, 1.17, 3.16, 1.28, 0.05, 4.73, 0.63, 0.32, 0.0, 0.42, 0.06, 0.02, 0.4, 0.09, 0.1, 0.21, 0.61, 0.07, 0.12], "other_optical_frequencies_cm-1": [34, 44, 61, 76, 93, 94, 100, 136, 138, 160, 202, 236, 237, 254, 394, 411, 495, 503], "highest_polar_longitudinal_frequency_cm-1": 523}, "ground_state": {"method": "r²SCAN+U", "program": "dft", "energy_above_hull_meV_per_atom": 20, "magnetic_order": "ferromagnetic", "kind_of_order_is_decided_in_this_method": false}, "notes_on_the_results": {"notes": ["Of the 24.8 that the ions add to the mean permittivity, 10.5 comes from the vibration at 46 cm⁻¹ (kinetic energy 44% In, 40% F and 16% Cr), 4.73 from that at 103 cm⁻¹ (53% F, 26% In and 21% Cr) and 3.16 from that at 60 cm⁻¹ (77% In and 16% F). The lowest vibration that adds 0.1 or more is at 30 cm⁻¹ (99% In), and adds 0.89. The polar vibrations' mean frequency, weighted by what each adds and taken over inverse squares, is 56 cm⁻¹.", "The lowest optical vibration's kinetic energy is 99% In, and the highest one's 100% F.", "The structure's symmetry forbids piezoelectricity.", "For comparison, the crystal was relaxed again and calculated wholly in PBEsol, with a U of 2.8 eV on Cr. Its volume there is 1.8% smaller. Its gap on the k-mesh is then 1.18 eV. That gives a mean electronic permittivity of 6.13 and a static one of 29.8, with the lowest vibration at 33 cm⁻¹. That relaxation, and any run in PBEsol with phonons or Berry phases, count in this record's times, but not in its values.", "The remaining notes are on the crystal's structure and ground state.", "The magnetic order is undecided, since the lowest states are too close to rank with confidence.", "The gap depends on the order: in r²SCAN+U and on the same k-points, another state, with opposed spins and no net moment, has a gap that is 0.18 eV wider."]}, "run_times": {"this_property": ["r²SCAN+U finite-difference Γ-point phonons with their ground state (20 atoms, 50 k-points, spin-polarised): 3.5 min on 16 vCPUs (AMD EPYC).", "r²SCAN+U single point with Berry-phase polarisation, 21 runs (20 atoms, 4×4×4 k-mesh, spin-polarised): 8 to 53 s each on 16 vCPUs, summing to 8.2 min.", "HSE06 single point (20 atoms, 3×3×3 k-mesh, spin-polarised): 31 s on 16 vCPUs (AMD EPYC).", "HSE06 DFPT permittivity and Born charges with their ground state (20 atoms, 3×3×3 k-mesh, further k-points of its own for the field's response, spin-polarised): 5.8 min on 32 vCPUs (Intel Xeon).", "PBEsol+U single point (20 atoms, 32 k-points, spin-polarised): 13 s on 4 vCPUs (AMD EPYC).", "PBEsol+U relaxation, 2 runs (20 atoms, spin-polarised): 12 s (32 k-points, 8 steps) and 15 s (162 k-points, 2 steps) on 16 vCPUs (AMD EPYC).", "PBEsol+U single point with band energies, 3 runs (20 atoms, 162 k-points, spin-polarised): from 13 s (bands at 15 k-points) to 18 s (bands at 52 k-points) on 16 vCPUs (AMD EPYC), summing to 46 s.", "PBEsol+U DFPT Γ-point phonons, permittivity and Born charges with their ground state (20 atoms, 81 k-points, further k-points of its own for the field's response, spin-polarised): 2.1 min on 16 vCPUs (AMD EPYC).", "PBEsol+U DFPT Γ-point phonons with their ground state (20 atoms, 7×7×7 k-mesh, spin-polarised): 7.0 min on 16 vCPUs (AMD EPYC).", "Together these used 9.1 vCPU-hours."]}}